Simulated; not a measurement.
{"formula": "Sr5CaSb4", "space_group": "C2/m", "property": "Bader charges", "method": {"name": "r²SCAN+rVV10, with Bader's analysis of the density", "program": "our DFT code", "known_error": "In our tests on over 100 crystals, our DFT code's and VASP's mean charges of an element differed by 0.01 e in the median, and by about 0.3 e at most, in perchlorates, where our DFT code's match a calculation with all the electrons."}, "notes": ["Sites are numbered by element in the order of the structure's list, and are given only where an element's atoms differ by 0.05 e or more.", "A Bader charge is not an oxidation state: in a salt it's usually smaller, and in an alloy it also counts how the atoms share the space.", "Our own script averages the atoms' charges, and gives any maximum of the density on a bond between two like atoms of a non-metal or metalloid to those atoms.", "The values leave out spin–orbit coupling."], "caution": "The crystal's structure or ground state is in some doubt; see the notes after the results.", "values": {"mean_charges_e": {"Sr": 1.37, "Ca": 1.4, "Sb": -2.06}, "charges_of_unlike_sites_e": {"Sb1": -2.09, "Sb2": -2.03}, "mean_basin_volumes_Å3": {"Sr": 23.0, "Ca": 17.9, "Sb": 61.3}}, "structure": {"cell": {"a": 17.599, "b": 5.272, "c": 8.155, "beta": 91.76}, "sites": [["Sr", "2a", 0, 0, 0], ["Sr", "4i", 0.3386, 0, -0.0079], ["Sr", "4i", 0.3429, 0, 0.5171], ["Ca", "2c", 0, 0, 0.5], ["Sb", "4i", 0.1892, 0, 0.2478], ["Sb", "4i", 0.4807, 0, 0.2565]], "relaxed_in": "r²SCAN+rVV10", "starting_structure": "a calculated one from the Alexandria database"}, "ground_state": {"method": "r²SCAN+rVV10", "program": "our DFT code", "energy_above_hull_meV_per_atom": 94, "magnetic_order": "none"}, "notes_on_the_results": {"notes": ["The remaining notes are on the crystal's structure and ground state.", "In r²SCAN+rVV10, a gap as narrow as this crystal's is often half the real one, or less."]}, "run_times": {"this_property": ["Our DFT code, r²SCAN+rVV10 single point with Bader charges (10 atoms, 135 k-points): 15 s on 16 vCPUs (AMD EPYC)."]}}